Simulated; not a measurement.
{"title": "an adsorbed IrCl₂ taking Cl from the terrace, and leaving as IrCl₃, on Ir(111) with 6 Cl on the cell's terrace", "sort": "a metal adatom's uptake of a ligand, and its desorption", "process": "chemical etching, by neutral molecules or atoms in a vacuum, with no ions, light or solvent", "equation": "*IrCl₂ + *Cl → IrCl₃(g)", "notation": "A star marks an atom or group that is bound to the metal, and (g) one molecule in the gas. The adatom is written with every ligand that touches it, whether or not that also touches the terrace.", "surface": "Ir(111), with one Ir adatom as *IrCl₂, and 6 further Cl on the terrace in each cell (5.9 per nm²). A learned potential relaxed 240 arrangements, and DFT 3 of the lowest that have just those ligands on the adatom, a further Cl near it and a whole terrace. The lowest that kept those ligands and the terrace in DFT is used, and another form may be lower.", "series": [{"series": "A metal's adatom takes a ligand from the terrace and desorbs (the element that it takes: Cl; the atoms of that element that it already has: 2; its other ligands, which are O atoms: 0; the atoms of that element on the cell's terrace: 6)", "what_changes": "the metal and its face", "here": "Ir on Ir(111)"}, {"series": "A metal's adatom takes a ligand from the terrace and desorbs (the metal and its face: Ir on Ir(111); the element that it takes: Cl; its other ligands, which are O atoms: 0; the atoms of that element on the cell's terrace: 6)", "what_changes": "the atoms of that element that it already has", "here": 2}, {"series": "A metal's adatom takes a ligand from the terrace and desorbs (the metal and its face: Ir on Ir(111); the element that it takes: Cl; the atoms of that element that it already has: 2; its other ligands, which are O atoms: 0)", "what_changes": "the atoms of that element on the cell's terrace", "here": 6}], "method": {"slab": "The slab was cut from the bulk crystal, with 4 atomic layers. The lowest 2 are held at the bulk's places. For this record DFT relaxed all but the 32 held atoms of the slab's 73 (Ir₆₅Cl₈), in a periodic cell of 10.84 by 10.84 Å at 120° (1.02 nm²) that is 25 Å high.", "dft": "Plane-wave PAW DFT, with a cutoff of 570 eV (around which the plane waves fade out), a 3×3 mesh of k-points shifted from Γ by 0.5 and 0.5 of a step, Gaussian smearing of 0.2 eV and a dipole correction. Each gas is one molecule in a box, at the same cutoff. Structures were converged on r²SCAN+rVV10's own forces, to 0.03 eV/Å unless a doubt says otherwise, by our optimiser, in which a learned potential only chooses the next point. Each energy is then a single point with a search for lower electronic states, magnetic ones included. The values in rev-vdW-DF2 and RPBE are such single points on r²SCAN+rVV10's structures, and not those methods' own minima or saddles. RPBE has no dispersion term, so can put a state that dispersion binds, as it does a large adsorbed molecule, far too high.", "search": "Paths were searched with the potential PET-MAD (PET-MAD-S 1.6, learned from r²SCAN without spin), with D3(BJ) added. From 6 choices of reacting atoms it relaxed 379 poses with the bonds half made, tried to climb from 13 of them to saddles, and drove the bonds from 40 other starts, and found 44 paths, repeats included. The choices were of these sorts: with Cl pulled along the terrace; with Cl pulled off the terrace. 4 of the lowest paths were then tried in DFT. Each saddle has a negative curvature in DFT, and was followed down on both sides. A lower path, or another reaction altogether, may exist. Beside those counts, a second search from 51 new starts, with another learned potential, offered DFT three further paths. Lastly, a learned potential tried 179 hops, turns and uptakes, in search of a lower route, with any minima that the terrace's symmetry or an exchange of like atoms relates taken as one. DFT sized 1 route, by a few steps of relaxation at new minima, and across the proposed modes of new saddles. The record gives the best that DFT then followed, with each saddle converged and followed down on both sides. Not every saddle's vibrations were calculated, and at those without, only a few directions were tested for a second negative curvature.", "zero_point_terms": "They are harmonic, from the vibrations of 9 atoms at and around the reacting bonds, with all the others held.", "warnings": "The optimiser's points go through the program's interface for dynamics, which can warn of a trajectory's energy whenever the search jumps to an unrelated structure. A real change of electronic state at a given structure shows against its single point, and is then listed as a doubt."}, "known_errors": ["This sort of step hasn't been checked against measurements. In a related check of 14 measured bonds of H, O, Cl and I atoms to metals, r²SCAN+rVV10 overbound by a mean 12% (28% in the four with a halogen), where RPBE erred by 5%.", "In 25 such steps whose site and path were searched again, from other seeds and harder, the barrier moved by a mean 0.09 eV (16%). It fell by 0.1 to 0.2 eV in four, and rose by 0.1 to 0.5 eV in six. ", "Energies are electronic ones, extrapolated to no smearing, with no zero-point, thermal or entropy terms and no spin–orbit coupling. They hold for this slab and coverage, and the slab's size wasn't varied for this case.", "The adatom stands for one that a step edge, an ion or earlier etching has supplied, and the cost of making it isn't included. Real metals often etch through a thicker reacted layer, or as dimers and trimers, which weren't calculated.", "In tests on other adsorbates, a slab of six planes bound them more strongly than this one, by a mean 0.11 eV in r²SCAN+rVV10 (5% for CO)."], "doubts": ["The leaving molecule has an open shell, for which semilocal DFT without spin–orbit coupling is less sure. That bears only on the energies to the gas.", "Some of these results are doubtful; see the notes after them."], "reacting_bonds": {"mechanism_searched": "The adatom binds one more Cl, which may also stay bound to the terrace. The path ends at the adsorbed IrCl₃, if that has a minimum, and the desorption is then given only as an energy.", "bonds_to_form": ["Ir65–Cl68"], "bonds_free_to_break_or_stay": ["Ir63–Cl68"]}, "outcome": "4 saddles were found on the path. The step's largest rise is from the path's end to the products apart. At the barrier's saddle another adsorbed Cl moves most. The new bond forms over another saddle than the barrier's, which r²SCAN+rVV10 puts at +0.17 eV from the surface before the step. At the path's end the new ligand is on 1 terrace atom.", "values": [{"quantity": "barrier", "definition": "The energy of saddle 1 less that of the surface before the step. It's the path's largest rise from a minimum to a later saddle.", "eV": {"r²SCAN+rVV10": 0.25, "rev-vdW-DF2": 0.21, "RPBE": 0.18}, "agreement": "The slab's 2 methods with dispersion span 0.04 eV, or 16% of r²SCAN+rVV10's value."}, {"quantity": "reverse barrier", "definition": "The energy of saddle 1 less that of the path's end. It's the largest such rise on the way back from the path's end, from a minimum that has the new bond, and before any clearly lower one that lacks it.", "eV": {"r²SCAN+rVV10": 0.47, "rev-vdW-DF2": 0.47, "RPBE": 0.48}, "agreement": "The slab's 2 methods with dispersion span 0.00 eV, or 0% of r²SCAN+rVV10's value."}, {"quantity": "largest rise", "definition": "Each method's own largest rise from one state to a later one, between the reactants and the products, among the states that it calculated. In r²SCAN+rVV10 it's from the path's end to the products apart.", "eV": {"r²SCAN+rVV10": 4.51, "rev-vdW-DF2": 4.28, "RPBE": 2.37}, "agreement": "The slab's 2 methods with dispersion span 0.23 eV, or 5% of r²SCAN+rVV10's value.", "zero_point_term_to_add_eV": {"r²SCAN+rVV10": -0.04}}, {"quantity": "reaction energy", "definition": "The energy of the products apart less that of the surface before the step. It's negative where the step releases energy. The surface after is the lowest of 3 relaxed forms.", "eV": {"r²SCAN+rVV10": 4.29, "rev-vdW-DF2": 4.02, "RPBE": 2.06}, "agreement": "The slab's 2 methods with dispersion agree on the sign, and span 0.27 eV, or 6% of r²SCAN+rVV10's value. RPBE, without dispersion, has the same sign as r²SCAN+rVV10.", "zero_point_term_to_add_eV": {"r²SCAN+rVV10": -0.03}}, {"quantity": "reaction energy before anything leaves", "definition": "The energy of the path's end less that of the surface before the step. The path's end may not be the adsorbed product's lowest form.", "eV": {"r²SCAN+rVV10": -0.22, "rev-vdW-DF2": -0.26, "RPBE": -0.31}, "agreement": "The slab's 2 methods with dispersion agree on the sign, and span 0.04 eV, or 18% of r²SCAN+rVV10's value. RPBE, without dispersion, has the same sign as r²SCAN+rVV10.", "zero_point_term_to_add_eV": {"r²SCAN+rVV10": 0.01}}, {"quantity": "desorption energy of what leaves", "definition": "The energy of the products apart less that of the path's end. It includes the surface's relaxation afterwards, and no barrier to it was searched for. The path's end may not be the adsorbed product's lowest form.", "eV": {"r²SCAN+rVV10": 4.51, "rev-vdW-DF2": 4.28, "RPBE": 2.37}, "agreement": "The slab's 2 methods with dispersion agree on the sign, and span 0.23 eV, or 5% of r²SCAN+rVV10's value. RPBE, without dispersion, has the same sign as r²SCAN+rVV10.", "zero_point_term_to_add_eV": {"r²SCAN+rVV10": -0.04}}, {"quantity": "reaction energy to the lowest adsorbed product found", "definition": "The energy of the lowest adsorbed product of a separate search, to which no path is given, less that of the surface before the step. In it the adatom is on 2 terrace atoms, and has Cl at 2.26 Å (clear of the terrace), Cl at 2.32 Å (on 1 terrace atom) and Cl at 2.33 Å (on 1 terrace atom).", "eV": {"r²SCAN+rVV10": -0.32, "rev-vdW-DF2": -0.33, "RPBE": -0.4}, "agreement": "The slab's 2 methods with dispersion agree on the sign, and span 0.01 eV, or 3% of r²SCAN+rVV10's value. RPBE, without dispersion, has the same sign as r²SCAN+rVV10."}, {"quantity": "desorption energy from the lowest adsorbed product found", "definition": "The energy of the products apart less that of this adsorbed product. No barrier to it was searched for.", "eV": {"r²SCAN+rVV10": 4.61, "rev-vdW-DF2": 4.35, "RPBE": 2.46}, "agreement": "The slab's 2 methods with dispersion agree on the sign, and span 0.26 eV, or 6% of r²SCAN+rVV10's value. RPBE, without dispersion, has the same sign as r²SCAN+rVV10."}], "notes": ["In the surface after the step the other adsorbed Cl atoms are in the lowest arrangement that was relaxed for this record, so the energies to the gas include their rearranging.", "No rate is given, since the barrier or the vibrations that were calculated don't support one."], "states": {"about": "All of these are r²SCAN+rVV10's, unless a key names another method. An atom's number is its place in the cell, and a bonded neighbour is any atom within about 1.3 times the sum of the covalent radii, which at a saddle can be a mere contact. Energies count from the surface before the step, with any arriving gas far away. An imaginary wavenumber is from DFT's curvature along a direction that the optimiser's model gave, so its size is a lower limit. Atoms' moments are Hirshfeld's. Where a molecule has no bound empty level, its LUMO is a state of its box. A d band's centre is taken from 10 eV below the Fermi level to 5 eV above. The dipole is the whole cell's, and is positive where its positive end is on top.", "in_order": [{"state": "the surface before the step", "is": "a minimum", "energy_eV": 0.0, "lengths_Å": {"Ir65–Cl68": 5.02, "Ir63–Cl68": 2.46}, "bonded_neighbours_Å": {"Ir63": "Cl68 2.46, 9 Ir at 2.65 to 2.73", "Ir65": "Cl66 2.22, Cl67 2.30, Ir56 2.43, Ir51 2.43, Ir55 2.87, Ir52 2.98", "Cl68": "Ir59 2.43, Ir63 2.46"}, "bader_charges_e": {"Ir63": 0.11, "Ir65": 0.48, "Cl68": -0.37}, "work_function_eV": 5.81, "d_band_centres_from_the_fermi_level_eV": {"Ir63": -2.64, "Ir65": -2.4}, "dipole_e_Å": -0.09}, {"state": "the path's start", "is": "a minimum", "energy_eV": 0.0, "lengths_Å": {"Ir65–Cl68": 5.02, "Ir63–Cl68": 2.46}}, {"state": "saddle 1", "is": "a saddle", "energy_eV": 0.25, "lengths_Å": {"Ir65–Cl68": 4.96, "Ir63–Cl68": 2.42}, "angles_deg": {"Ir63–Cl68–Ir65": 56}, "imaginary_wavenumber_per_cm": 60, "bonded_neighbours_Å": {"Ir63": "Cl68 2.42, 9 Ir at 2.64 to 2.72", "Ir65": "Cl66 2.22, Cl67 2.31, Ir51 2.43, Ir56 2.43, Ir55 2.87, Ir52 2.97", "Cl68": "Ir63 2.42, Ir59 2.48"}, "bader_charges_e": {"Ir63": 0.12, "Ir65": 0.48, "Cl68": -0.36}, "work_function_eV": 5.91, "dipole_e_Å": -0.15, "other_bonds_since_the_reactants": "Ir64–Cl71 formed, and Ir58–Cl70 and Ir62–Cl70 parted"}, {"state": "intermediate 1", "is": "a minimum", "energy_eV": 0.23, "lengths_Å": {"Ir65–Cl68": 4.96, "Ir63–Cl68": 2.42}, "other_bonds_since_the_reactants": "Ir58–Cl73 and Ir64–Cl71 formed, and Ir58–Cl70 and Ir62–Cl70 parted"}, {"state": "saddle 2", "is": "a saddle", "energy_eV": 0.24, "lengths_Å": {"Ir65–Cl68": 4.95, "Ir63–Cl68": 2.42}, "angles_deg": {"Ir63–Cl68–Ir65": 57}, "imaginary_wavenumber_per_cm": 46, "bonded_neighbours_Å": {"Ir63": "Cl68 2.42, 9 Ir at 2.64 to 2.73", "Ir65": "Cl66 2.22, Cl67 2.31, Ir51 2.43, Ir56 2.43, Ir55 2.88, Ir52 2.97", "Cl68": "Ir63 2.42, Ir59 2.48"}, "bader_charges_e": {"Ir63": 0.12, "Ir65": 0.49, "Cl68": -0.36}, "work_function_eV": 5.92, "dipole_e_Å": -0.15, "other_bonds_since_the_reactants": "Ir58–Cl73 and Ir64–Cl71 formed, and Ir58–Cl70 and Ir62–Cl70 parted"}, {"state": "intermediate 2", "is": "a minimum", "energy_eV": 0.12, "lengths_Å": {"Ir65–Cl68": 4.92, "Ir63–Cl68": 2.42}, "other_bonds_since_the_reactants": "Ir58–Cl73, Ir62–Cl69 and Ir64–Cl71 formed, and Ir58–Cl70 and Ir62–Cl70 parted"}, {"state": "saddle 3", "is": "a saddle", "energy_eV": 0.18, "lengths_Å": {"Ir65–Cl68": 4.59, "Ir63–Cl68": 2.34}, "angles_deg": {"Ir63–Cl68–Ir65": 64}, "imaginary_wavenumber_per_cm": 68, "bonded_neighbours_Å": {"Ir63": "Cl68 2.34, 9 Ir at 2.66 to 2.73", "Ir65": "Cl66 2.22, Cl67 2.31, Ir51 2.43, Ir56 2.43, Ir55 2.92, Ir52 2.93", "Cl68": "Ir63 2.34"}, "bader_charges_e": {"Ir63": 0.16, "Ir65": 0.48, "Cl68": -0.39}, "work_function_eV": 5.86, "dipole_e_Å": -0.12, "other_bonds_since_the_reactants": "Ir58–Cl73, Ir61–Cl69, Ir62–Cl69 and Ir64–Cl71 formed, and Ir58–Cl70, Ir61–Cl71 and Ir62–Cl70 parted"}, {"state": "intermediate 3", "is": "a minimum", "energy_eV": -0.02, "lengths_Å": {"Ir65–Cl68": 3.77, "Ir63–Cl68": 2.31}, "bonded_neighbours_Å": {"Ir63": "Cl68 2.31, 9 Ir at 2.66 to 2.74", "Ir65": "Cl66 2.22, Cl67 2.31, Ir56 2.42, Ir51 2.44, Ir52 2.92, Ir55 2.93", "Cl68": "Ir63 2.31"}, "bader_charges_e": {"Ir63": 0.19, "Ir65": 0.49, "Cl68": -0.41}, "work_function_eV": 5.89, "dipole_e_Å": -0.14, "other_bonds_since_the_reactants": "Ir58–Cl73, Ir59–Cl71, Ir61–Cl69, Ir62–Cl69 and Ir64–Cl71 formed, and Ir58–Cl70, Ir59–Cl68, Ir61–Cl71 and Ir62–Cl70 parted"}, {"state": "saddle 4", "is": "a saddle", "energy_eV": 0.17, "lengths_Å": {"Ir65–Cl68": 2.85, "Ir63–Cl68": 2.34}, "angles_deg": {"Ir63–Cl68–Ir65": 93}, "imaginary_wavenumber_per_cm": 71, "bonded_neighbours_Å": {"Ir63": "Cl68 2.34, 9 Ir at 2.68 to 2.74", "Ir65": "Cl66 2.25, Cl67 2.33, Ir51 2.50, Ir56 2.55, Ir52 2.72", "Cl68": "Ir63 2.34"}, "bader_charges_e": {"Ir63": 0.16, "Ir65": 0.55, "Cl68": -0.38}, "work_function_eV": 5.99, "dipole_e_Å": -0.19, "other_bonds_since_the_reactants": "Ir58–Cl73, Ir59–Cl71, Ir61–Cl69, Ir62–Cl69 and Ir64–Cl71 formed, and Ir55–Ir65, Ir58–Cl70, Ir59–Cl68, Ir61–Cl71 and Ir62–Cl70 parted"}, {"state": "the path's end", "is": "a minimum", "energy_eV": -0.22, "lengths_Å": {"Ir65–Cl68": 2.36, "Ir63–Cl68": 2.4}, "bonded_neighbours_Å": {"Ir63": "Cl68 2.40, 9 Ir at 2.68 to 2.73", "Ir65": "Cl66 2.27, Cl67 2.36, Cl68 2.36, Ir51 2.50, Ir56 2.72, Ir52 2.72", "Cl68": "Ir65 2.36, Ir63 2.40"}, "bader_charges_e": {"Ir63": 0.12, "Ir65": 0.56, "Cl68": -0.32}, "work_function_eV": 6.1, "dipole_e_Å": -0.25, "other_bonds_since_the_reactants": "Ir58–Cl73, Ir59–Cl71, Ir61–Cl69, Ir62–Cl69 and Ir64–Cl71 formed, and Ir52–Cl72, Ir55–Ir65, Ir58–Cl70, Ir59–Cl68, Ir61–Cl71, Ir62–Cl70 and Ir64–Cl72 parted"}, {"state": "the surface after the step", "is": "a minimum", "bonded_neighbours_Å": {"Ir63": "Cl70 2.50, 9 Ir at 2.63 to 2.76"}, "bader_charges_e": {"Ir63": 0.08}, "work_function_eV": 5.22, "dipole_e_Å": 0.24}, {"state": "the leaving gas", "is": "a molecule of IrCl₃", "lengths_Å": {"Ir65–Cl68": 2.18}, "bonded_neighbours_Å": {"Ir65": "Cl68 2.18, Cl66 2.18, Cl67 2.18", "Cl68": "Ir65 2.18"}, "bader_charges_e": {"Ir65": 0.94, "Cl68": -0.27}, "moments_muB": {"molecule": 2.0, "Ir65": 1.25, "Cl66": 0.29, "Cl67": 0.29, "Cl68": 0.16}, "homo_lumo_gap_eV": {"r²SCAN+rVV10": 1.03}}]}, "structures": {"about": "Positions in Å of the reacting groups and the atoms that hold them, with the vacuum along +z. The minima and saddles are r²SCAN+rVV10's. The slab is periodic in its plane, so two bonded atoms may be printed a cell apart.", "the path's start": "Ir51 2.62 1.49 12.59; Ir52 1.42 3.87 12.75; Ir55 5.44 1.58 12.72; Ir56 4.08 4.03 12.58; Ir59 -2.70 1.57 12.59; Ir63 -0.02 1.57 12.60; Ir65 3.50 2.69 14.52; Cl66 2.57 3.21 16.47; Cl67 5.53 1.79 15.12; Cl68 -1.39 1.54 14.65", "saddle 1": "Ir51 2.62 1.50 12.58; Ir52 1.40 3.87 12.78; Ir55 5.44 1.57 12.72; Ir56 4.09 4.03 12.58; Ir59 -2.69 1.57 12.58; Ir63 -0.01 1.56 12.62; Ir65 3.50 2.68 14.52; Cl66 2.58 3.12 16.49; Cl67 5.54 1.79 15.12; Cl68 -1.32 1.50 14.65", "saddle 2": "Ir51 2.62 1.51 12.57; Ir52 1.40 3.88 12.78; Ir55 5.43 1.56 12.72; Ir56 4.08 4.01 12.57; Ir59 -2.70 1.57 12.58; Ir63 -0.02 1.55 12.62; Ir65 3.49 2.68 14.52; Cl66 2.55 3.11 16.49; Cl67 5.50 1.73 15.12; Cl68 -1.33 1.52 14.65", "saddle 3": "Ir51 2.63 1.52 12.56; Ir52 1.39 3.87 12.80; Ir55 5.43 1.55 12.73; Ir56 4.08 3.99 12.57; Ir59 -2.71 1.54 12.55; Ir63 -0.02 1.55 12.61; Ir65 3.44 2.69 14.53; Cl66 2.49 3.09 16.50; Cl67 5.37 1.57 15.14; Cl68 -0.94 1.34 14.76", "saddle 4": "Ir51 2.70 1.56 12.55; Ir52 1.36 3.92 12.68; Ir55 5.41 1.56 12.63; Ir56 4.05 3.92 12.62; Ir59 -2.71 1.55 12.57; Ir63 0.01 1.55 12.65; Ir65 2.92 2.87 14.66; Cl66 2.78 3.13 16.89; Cl67 4.98 1.82 14.97; Cl68 0.37 1.64 14.96", "the path's end": "Ir51 2.71 1.55 12.53; Ir52 1.40 3.91 12.60; Ir55 5.41 1.58 12.63; Ir56 4.02 3.90 12.59; Ir59 -2.71 1.56 12.57; Ir63 0.01 1.58 12.63; Ir65 2.71 2.78 14.70; Cl66 2.71 2.83 16.97; Cl67 4.96 2.09 14.93; Cl68 0.46 2.10 14.93"}, "notes_on_the_results": {"doubts": ["By saddle 3, Ir61–Cl69 formed too. The equation doesn't show that, and the energies include it.", "At saddle 1 none of the step's own bonds is clearly forming or breaking: each is either well beyond a bond's length or little changed by the unstable mode, in which Cl70 moves most. So it's either a very loose saddle or that of another motion on the way, such as a group's turning. Values that rest on it are this path's, and a better path may lie lower."]}, "run_times": ["search for an adatom's site with the learned potential PET-MAD and D3(BJ), 2 runs (73 atoms): 420 to 648 s each on 16 vCPUs (AMD EPYC).", "r²SCAN+rVV10 relaxation, with the learned potential PET-MAD choosing the steps, 12 runs (69 to 73 atoms): 120 to 660 s each on 16 vCPUs (AMD EPYC, AMD EPYC 9755, Intel Xeon).", "r²SCAN+rVV10 single point, with a search for lower electronic states, 22 runs (69 to 73 atoms): 882 to 5,871 s each on 16 vCPUs (AMD EPYC, AMD EPYC 9755, Intel Xeon, Intel Xeon 6975P-C).", "r²SCAN+rVV10 relaxations of a molecule in the DFT code, from several shapes and spins (4 atoms): 1,410 s on 8 vCPUs (AMD EPYC).", "starts for a second search with the learned potential PET-MAD and D3(BJ), 2 runs (73 atoms): 188 to 197 s each on 8 vCPUs (Intel Xeon).", "searches for saddles and their ends with a learned potential, and not DFT, 7 runs (73 atoms): 8 to 42 s each on one shared H100.", "single points on a second search's paths with the learned potential PET-MAD and D3(BJ), 2 runs (73 atoms): 59 to 82 s each on 4 vCPUs (Intel Xeon).", "search for the step's paths with the learned potential PET-MAD and D3(BJ), 2 runs (73 atoms): 444 to 1,142 s each on 16 vCPUs (AMD EPYC, Intel Xeon).", "r²SCAN+rVV10 search for saddles and their ends in the DFT code, with the learned potential PET-MAD choosing the steps, 2 runs (73 atoms): 2,469 to 5,855 s each on 16 vCPUs (AMD EPYC, AMD EPYC 9755).", "relaxations with the learned potential PET-MAD and D3(BJ) (69 atoms): 321 s on 8 vCPUs (AMD EPYC).", "r²SCAN+rVV10 relaxation of a molecule in the DFT code, with the learned potential PET-MAD choosing the steps, 2 runs (4 atoms): 129 s each on 8 vCPUs (AMD EPYC).", "r²SCAN+rVV10 single point of a molecule in the DFT code, with a search for lower electronic states, 2 runs (4 atoms): 48 to 149 s each on 8 vCPUs (AMD EPYC, Intel Xeon).", "rev-vdW-DF2 single point of a molecule in the DFT code, with a search for lower electronic states (4 atoms): 61 s on 8 vCPUs (AMD EPYC).", "RPBE single point of a molecule in the DFT code, with a search for lower electronic states (4 atoms): 26 s on 8 vCPUs (Intel Xeon).", "rev-vdW-DF2 single point, with a search for lower electronic states, 2 runs (73 atoms): 500 to 768 s each on 16 vCPUs (AMD EPYC, Intel Xeon).", "RPBE single point, with a search for lower electronic states, 2 runs (73 atoms): 296 to 322 s each on 16 vCPUs (AMD EPYC).", "rev-vdW-DF2 single points on 3 structures in the DFT code, with a search for lower electronic states (73 atoms): 3,025 s on 16 vCPUs (Intel Xeon).", "RPBE single points on 3 structures in the DFT code, with a search for lower electronic states (73 atoms): 1,005 s on 16 vCPUs (AMD EPYC).", "r²SCAN+rVV10 force constants by finite differences in the DFT code, 6 runs (69 to 73 atoms): 1,127 to 3,126 s each on 16 vCPUs (AMD EPYC, AMD EPYC 9755, Intel Xeon).", "r²SCAN+rVV10 force constants by finite differences in the DFT code (4 atoms): 291 s on 8 vCPUs (Intel Xeon).", "relaxations with a learned potential, and not DFT (73 atoms): 1 s on one shared H100.", "r²SCAN+rVV10 rough relaxation of a proposed saddle across its mode in the DFT code, with the learned potential PET-MAD choosing the steps, 3 runs (73 atoms): 132 to 171 s each on 16 vCPUs (AMD EPYC 9755).", "r²SCAN+rVV10 rough relaxation of a proposed minimum in the DFT code, with the learned potential PET-MAD choosing the steps, 4 runs (73 atoms): 157 to 278 s each on 16 vCPUs (AMD EPYC 9755).", "rev-vdW-DF2 single points on 7 structures in the DFT code, with a search for lower electronic states (73 atoms): 4,702 s on 16 vCPUs (AMD EPYC 9755).", "RPBE single points on 7 structures in the DFT code, with a search for lower electronic states (73 atoms): 4,940 s on 16 vCPUs (AMD EPYC 9755)."]}